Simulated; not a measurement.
{"formula": "C17H17ClN2O2", "space_group": "Pc", "property": "refractive index and optical absorption", "method": {"name": "r²SCAN+rVV10 by independent particles, moved to HSE06's gap, without excitons, local fields, phonons or spin–orbit coupling", "program": "dft", "known_error": "In our tests on three crystals of molecules or rare-gas atoms the refractive index was 6 to 9% too high, partly because their relaxed cells are denser than the measured ones."}, "notes": ["Local fields, which are strong in a molecule or a molecular ion, would lower the index most along its bonds, and can halve the birefringence, though they hardly changed a carbonate's.", "The onsets rest on HSE06's gap, which is too narrow in such crystals, and leave out excitons, which lower a real edge and so take back much of that error, or reverse it. In our two tests, that gap lay 0.3 and 0.4 eV above the measured edge of absorption.", "The remaining notes are on the crystal's structure and ground state.", "In a crystal of molecules, the gap in r²SCAN+rVV10 was typically 35 to 45% narrower than by G₀W₀ in our tests."], "structure": {"cell": {"a": 17.599, "b": 6.815, "c": 6.089, "beta": 96.69}, "sites": [["C", "2a", 0, 0.1574, 0], ["C", "2a", 0.0144, 0.3175, 0.1717], ["C", "2a", 0.2355, 0.2864, 0.0492], ["C", "2a", 0.2456, 0.2169, 0.8391], ["C", "2a", 0.2988, 0.3214, 0.2017], ["C", "2a", 0.3177, 0.1836, 0.7797], ["C", "2a", 0.3725, 0.288, 0.1466], ["C", "2a", 0.3824, 0.2206, 0.9314], ["C", "2a", 0.4575, 0.2006, 0.8626], ["C", "2a", 0.5904, 0.2364, 0.9286], ["C", "2a", 0.6036, 0.317, 0.7252], ["C", "2a", 0.6527, 0.1679, 0.072], ["C", "2a", 0.6772, 0.3246, 0.6651], ["C", "2a", 0.7254, 0.1716, 1.0089], ["C", "2a", 0.7396, 0.25, 0.8041], ["C", "2a", 0.8179, 0.2531, 0.7422], ["C", "2a", 0.8355, 0.3071, 0.5161], ["H", "2a", 0.0315, 0.4543, 0.0979], ["H", "2a", 0.0507, 0.1298, 0.9171], ["H", "2a", 0.06, 0.2726, 0.299], ["H", "2a", 0.1785, 0.3139, 0.0925], ["H", "2a", 0.2918, 0.3771, 0.3647], ["H", "2a", 0.3252, 0.1315, 0.6154], ["H", "2a", 0.4613, 0.1632, 0.6894], ["H", "2a", 0.4796, 0.2913, 0.2204], ["H", "2a", 0.5563, 0.3793, 0.617], ["H", "2a", 0.6426, 0.1076, 0.2308], ["H", "2a", 0.6855, 0.3919, 0.5085], ["H", "2a", 0.773, 0.1134, 0.1177], ["H", "2a", 0.785, 0.3482, 0.4061], ["H", "2a", 0.863, 0.1825, 0.4441], ["H", "2a", 0.8762, 0.4285, 0.5258], ["H", "2a", 0.9632, 0.3455, 0.2518], ["H", "2a", 0.9821, 0.0208, 0.0724], ["O", "2a", 0.4327, 0.3209, 0.2975], ["O", "2a", 0.9429, 0.213, 0.8228], ["N", "2a", 0.5179, 0.2307, 1.0004], ["N", "2a", 0.8713, 0.205, 0.8966], ["Cl", "2a", 0.1661, 0.1795, 0.6458]], "relaxed_in": "r²SCAN+rVV10", "starting_structure": "a measured one from the Crystallography Open Database"}, "values": {"refractive_index_at_long_wavelengths": 1.87, "electronic_permittivity": 3.57, "refractive_index_at_589_nm": 2.0, "refractive_index_at_589_nm_by_polarisation": {"along b": 1.59, "perpendicular to the ab plane": 1.87, "along a": 2.52}, "birefringence_at_long_wavelengths": 0.659, "birefringence_at_589_nm": 0.929, "abbe_number": 6.4, "onset_of_direct_absorption_at_1_per_μm_eV": 3.08, "onset_above_band_gap_eV": 0.04, "onset_of_direct_absorption_at_10_per_μm_eV": 3.08, "direct_absorption_at_589_nm_per_μm": 0, "efficiency_of_an_ideal_solar_cell_0.5_μm_thick_by_direct_absorption_percent": 3.2}, "ground_state": {"method": "r²SCAN+rVV10", "program": "dft", "energy_above_hull_meV_per_atom": 260, "magnetic_order": "none"}, "notes_on_the_results": {"notes": ["Every transition is moved up by 0.78 eV, which makes the least direct gap 3.08 eV, as in HSE06. The band gap in HSE06 is 3.05 eV, and without phonons nothing is absorbed between the two.", "The transition across r²SCAN+rVV10's least direct gap, at Γ, is allowed: its Kane energy 2|p|²/m is 1.11 eV, as a mean over polarisations.", "The polarisations' onsets lie close together: their spread, from where one reaches 1 per μm to where all do, is 0.05 eV.", "Up to 10 eV, the mean ε₂, smoothed by 0.1 eV, has 8 peaks, of which the lowest in energy and the most prominent are 8.0 at 3.2 eV, 2.5 at 4.4 eV, 2.9 at 4.8 eV and 3.2 at 6.2 eV.", "The mean indices, the absorption, its onsets and the efficiency are from n and k averaged over the three principal polarisations, whose permittivities are the eigenvalues of the complex tensor. The electronic permittivity is the mean of those eigenvalues in the static limit, and so needn't be the mean index squared.", "Sunlight (AM1.5G) offers 1.6 mA/cm² above the band gap of 3.05 eV, of which a film 500 nm thick on a mirror, with no reflection at its front, absorbs 1.3. With only the radiative loss of a perfect absorber with that gap, a film's efficiency would be 3.2%.", "At photon energies where a polarisation has a negative ε₁ and an ε₂ under 0.05, it reflects light and hardly absorbs it, so its k counts as zero in the absorption, the onsets and the efficiency. That holds for a uniform film, and for these smeared lines, which have no far tails. Lines with tails could absorb much of that light, and so could a film of very fine grains, unless all three ε₁ are negative. Counting that k would raise the efficiency from 3.2 to 3.6%.", "The remaining notes are on the crystal's structure and ground state.", "Its volume ends 8% smaller than in the measured structure from which it began. The calculation leaves out thermal and zero-point expansion."]}, "run_times": {"this_property": ["HSE06 single point with band energies (78 atoms, 18 k-points, bands at 6 k-points): 74 s on 32 vCPUs (Intel Xeon).", "r²SCAN+rVV10 single point with independent-particle optics (78 atoms, 30 k-points, 295 bands, k·p interpolation between the k-points): 1.9 min on 16 vCPUs (Intel Xeon).", "r²SCAN+rVV10 single point with independent-particle optics (78 atoms, 30 k-points, 1 k-point for the optics, 99 empty bands): 2.1 min on 16 vCPUs (Intel Xeon).", "Together these used 1.7 vCPU-hours."]}}